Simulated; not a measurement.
{"formula": "Na2IrO3", "space_group": "C2/m", "property": "the optical frequencies, with the atoms that move in each", "method": {"name": "lattice dynamics at Γ, starting from the crystal as relaxed in r²SCAN0", "program": "Our DFT code for the ground state", "in_general": "The harmonic frequencies at the zone centre of the primitive cell are calculated in the ground state's own method and magnetic order, for a metal or an insulator. They leave out the longitudinal shift, anharmonicity and the rest of the zone, so they can't show that a crystal is stable. Against 15 or more crystals' measurements, r²SCAN's and HSE06's highest frequency was typically 2 or 3% off, more if soft. Our DFT code gives the force constants, or VASP the forces on displaced atoms, from which our own scripts take them. The scripts impose the crystal's symmetry and the acoustic sum rule, and find the modes."}, "values": {"lowest_optical_vibration_at_Γ_in_cm⁻¹": null, "highest_vibration_at_Γ_without_the_longitudinal_shift_in_cm⁻¹": null}, "structure": {"cell": {"a": 5.453, "b": 9.227, "c": 5.532, "beta": 109.25}, "sites": [["Na", "2a", 0, 0, 0], ["Na", "2d", 0, 0.5, 0.5], ["Na", "4g", 0, 0.3422, 0], ["Ir", "4h", 0, 0.1697, 0.5], ["O", "4i", 0.2086, 0, 0.7075], ["O", "8j", 0.2535, 0.1858, 0.2939]], "relaxed_in": "r²SCAN0", "starting_structure": "a calculated one from the Materials Project"}, "notes_on_the_results": {"notes": ["Optical vibrations: no result. Its electrons found their state only from a start with a U, so the response's own runs could settle in another."]}}